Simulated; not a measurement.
{"formula": "Fe2HBr6", "space_group": "P-1", "property": "relaxed structure and formation energy", "method": {"name": "r²SCAN+U+rVV10 (U = 2.5 eV on Fe)", "program": "dft", "known_error": "On molecular and organic crystals with hydrogen in our tests, none with a Hubbard U, it put 14 formation energies 0.1 eV per atom below their measured enthalpies, and made volumes 5% too small, on average. Its competing phases and elements may have used any of our builds. Put on one zero, their energies agreed within 0.13 meV per atom in nine of ten, but about one magnetic run in fifty ended in another state."}, "notes": ["A learned potential took the relaxation's first steps, and DFT finished it. No distortion of lower symmetry was looked for, except any that an order of spins or orbitals brings, so the crystal may be unstable against one.", "The hull is built from a list of measured and predicted phases of these elements, in the same method. Most of those were relaxed by a learned potential and then loosely by DFT, which in a few left the potential's cell as it was.", "The energies of the metals with a U, and of O₂, F₂ and Cl₂, each have a shift that is fitted to measured formation enthalpies.", "A label such as Fe1 counts that element's sites, in the structure's order.", "The formation energy is relative to Fe's fitted energy, H₂ molecules and solid Br₂.", "Our list of phases has no other structure of this formula, so none was compared.", "Its gap is called direct or indirect in the zone of the magnetic cell, which is twice as large as the crystal's primitive cell and folds its bands.", "In our tests on five chlorides and bromides, the gap in r²SCAN with a U was up to 1.5 eV too narrow.", "r²SCAN+U+rVV10 can choose the wrong magnetic order, or give one to a crystal that really has none.", "With a U, an order of the d orbitals can distort a crystal far more than it really does."], "caution": "Some of these results are doubtful; see the notes after them.", "structure": {"cell": {"a": 6.718, "b": 8.725, "c": 8.884, "alpha": 84.85, "beta": 83.89, "gamma": 83.8}, "sites": [["Fe", "2i", 0.1882, 0.1292, 0.2844], ["Fe", "2i", 0.3077, 0.7203, 0.894], ["H", "2i", 0.2553, 0.7676, 0.2674], ["Br", "2i", 0.1318, 0.6354, 0.1244], ["Br", "2i", 0.1344, 0.9558, 0.7909], ["Br", "2i", 0.138, 0.293, 0.479], ["Br", "2i", 0.3585, 0.5434, 0.7165], ["Br", "2i", 0.3613, 0.8633, 0.3601], ["Br", "2i", 0.3758, 0.2097, 0.038]], "relaxed_in": "r²SCAN+U+rVV10 (U = 2.5 eV on Fe)", "before_relaxation": {"source": "a calculated one from the Alexandria database", "space_group": "C2/c", "cell": {"a": 13.761, "b": 13.785, "c": 6.749, "beta": 99.21}, "sites": [["Fe", "8f", 0.201, 0.0795, 0.3103], ["H", "4e", 0, 0.211, 0.25], ["Br", "8f", 0.1061, 0.2149, 0.147], ["Br", "8f", 0.1327, 0.3974, 0.6597], ["Br", "8f", 0.1454, 0.0729, 0.641]]}}, "values": {"formation_energy_eV_per_atom": -0.543, "energy_above_hull_meV_per_atom": 88, "band_gap_eV": 1.51, "gap_is_direct": false, "least_direct_gap_eV": 1.54, "density_g_per_cm3": 3.83, "volume_Å3_per_atom": 28.51, "magnetic_order": "antiferromagnetic", "kind_of_order_is_decided_in_this_method": false, "net_moment_μB_per_formula_unit": 0.0, "dimensions_of_bonding": 1, "is_polar": false, "nearest_neighbours_Å": {"H–Br": 1.5, "Fe–Br": 2.28}, "neighbours": {"Fe1": "4 Br at 2.32 to 2.55 Å [FeBr₄ tetrahedron, uneven bonds, angles 98 to 120°]", "Fe2": "4 Br at 2.28 to 2.42 Å [FeBr₄ tetrahedron, angles 105 to 115°]", "H": "1 Br at 1.50 Å, facing 1 Br at 2.08 Å (Br–H···Br 175°)", "Br1": "1 H at 2.08 Å (bonded to another atom) and 1 Fe at 2.35 Å", "Br2 and Br6": "2 Fe at 2.41 to 2.54 Å (104 to 105° apart)", "Br3 and Br4": "1 Fe at 2.28 to 2.32 Å", "Br5": "1 H at 1.50 Å and 1 Fe at 2.55 Å"}, "shortest_distances_of_other_pairs_Å": {"Fe–Fe": 3.89}, "lowest_mixture_of_other_formulas": [{"formula": "FeBr3", "space_group": "R-3", "share_of_atoms": 0.444, "formation_energy_eV_per_atom": -0.658, "structure_is_from": "the Materials Project"}, {"formula": "FeBr2", "space_group": "P-3m1", "share_of_atoms": 0.333, "formation_energy_eV_per_atom": -0.838, "structure_is_from": "the Materials Project"}, {"formula": "HBr", "space_group": "Cmc2_1", "share_of_atoms": 0.222, "formation_energy_eV_per_atom": -0.264, "structure_is_from": "the Materials Project"}], "energy_above_that_mixture_meV_per_atom": 88}, "notes_on_the_results": {"notes": ["The crystal's relaxation began in space group C2/c with 18 atoms in the primitive cell, and didn't keep that symmetry.", "Through its 4 Br, each Fe shares corners with 2 Fe (Fe–Br–Fe 104 to 105°).", "The strongest bonds, judged by their lengths, form chains, and the shortest contact between those is H–Br at 2.08 Å. Between atoms other than H it is Br–Br at 3.58 Å.", "The magnetic order is undecided, since the lowest states are too close to rank with confidence.", "The gap depends on the order: in r²SCAN+U+rVV10 and on the same k-points, another state, with a net moment of 1.0 μB per formula unit, has a gap that is 0.07 eV narrower.", "Occupations of the d shells' natural orbitals, out of 1 for each spin, with U = 2.5 eV on Fe: Fe1, majority 1.00 × 3, 0.99 × 2 and minority 0.99, 0.13, 0.11, 0.08, 0.04; Fe2, majority 1.00 × 5 and minority 0.29, 0.27, 0.26, 0.14, 0.11.", "The electrons with a U may settle in several states, and this is the lowest that a search found in this cell. The orbitals with a U have less symmetry than the starting structure, and the atoms were free to follow."]}, "run_times": {"relaxation_and_ground_state": ["The learned potential PET-OMat, first guess at the structure, which DFT may not use (18 atoms): 16 s on 4 vCPUs (Intel Xeon).", "r²SCAN+U+rVV10 single point (18 atoms, 16 k-points, spin-polarised): 65 s on 16 vCPUs (Intel Xeon).", "r²SCAN+U+rVV10 search for the lowest filling of the orbitals, 2 runs (18 atoms, spin-polarised, light settings): 6.1 min (8 k-points) and 13 min (5 k-points) on 4 vCPUs (Intel Xeon).", "r²SCAN+U+rVV10 search for the lowest filling of the orbitals (36 atoms, 4 k-points, spin-polarised, light settings): 47 s on 16 vCPUs (AMD EPYC).", "r²SCAN+U+rVV10 single point, 49 runs: from 8 s (36 atoms, 9 k-points, spin-polarised, light settings) to 40 s (18 atoms, 48 k-points, spin-polarised, light settings) on 16 vCPUs, summing to 20 min.", "r²SCAN+U+rVV10 relaxation, 10 runs (spin-polarised): from 28 s (18 atoms, 45 k-points, 2 steps) to 3.1 min (18 atoms, 24 k-points, 11 steps) on 16 vCPUs (Intel Xeon), summing to 16 min.", "r²SCAN+U+rVV10 single point with band energies, 2 runs (36 atoms, 48 k-points, spin-polarised): 2.2 min (bands at 62 k-points) and 3.7 min (bands at 66 k-points) on 16 vCPUs (Intel Xeon).", "Together these used 13 vCPU-hours."]}}